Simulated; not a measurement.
{"material": "amorphous Hf₆₀Zr₁₈Si₁₃Y₉ oxide", "family": "amorphous high-κ oxides", "design": {"base": "Hf", "second": "Si", "second_percent": 13, "third": "Y", "third_percent": 9, "fourth": "Zr", "fourth_percent": 18, "nitrogen": 0}, "nominal_atomic_percent": {"Hf": 20.3, "O": 66.16, "Si": 4.4, "Y": 3.05, "Zr": 6.09}, "method": "One cell of this glass, which learned potentials quenched from the melt and DFT then relaxed. One cell's values scatter about the glass's. Springs kept the hot anions from pairing. So fast a quench leaves more disorder than a real glass has, and the composition may really crystallise or unmix. VASP then calculated the cells in r²SCAN+rVV10 at one k-point, without spin. A cell counts as relaxed if no force is over 0.15 eV/Å. A learned potential proposes how the ions follow a strain or a field, and directions in which it slides are pinned. That can leave one cell's modulus a fifth too high. The moduli are Voigt's averages, an upper bound. Neighbours are counted within 1.32 times the cation's usual distance to its three nearest anions, and their means are over the cations. The mean bond length averages each kind of bond's median. The formation energy is from the elements' crystals and molecules, whose runs had their own cutoff and k-meshes, with no correction. The electrons' responses are plain r²SCAN's. The spectrum is of independent electrons on a finer mesh, with the empty bands raised by HSE06's shift. Tauc's line is fitted where α is 30,000 to 200,000 per cm, and no gap is given where it ends well below the cells' lowest transitions. The index is at 633 nm, from ε∞ in a finite field, with that spectrum's dispersion.", "check_against_measurements": {"summary": "Against measurements on dense films and bulk glasses of oxides and oxynitrides, this method's mean error, and its root-mean-square error in a change, were: density 1% low and 5% (45 cases); Young's modulus 18% low and 21% (29 cases); index 1% high and 3% (34 cases); dielectric constant κ 3% low and 37% (76 cases); Tauc gap 13% low and 23% (31 cases, and 1 with no value). Over amorphous materials of all sorts, they were 1% high and 2% for 50 bond lengths, and 1% high and 13% for 53 coordination numbers. No formation energy or thermal conductivity was compared.", "properties": {"density": {"bar": "met", "least_change_taken_as_resolved": "12%"}, "Young's modulus": {"bar": "missed, with an error in a change of 21% (23% among films), against a bar of 11% and 64% for predicting no change", "least_change_taken_as_resolved": "26%"}, "refractive index": {"bar": "missed, with an error in a change of 4.1% among films, against a bar of 3.5% and 19% for predicting no change", "least_change_taken_as_resolved": "7%"}, "dielectric constant κ": {"bar": "missed, with an error in a change of 37% (45% among films), against a bar of 15% and 90% for predicting no change", "least_change_taken_as_resolved": "57%"}, "Tauc gap": {"bar": "missed, with an error in a change of 23%, against a bar of 9% and 39% for predicting no change", "least_change_taken_as_resolved": "26%"}, "mean bond length": {"bar": "missed, with an error in a change of 2.7% among films, against a bar of 2% and 22% for predicting no change", "least_change_taken_as_resolved": "4%"}, "mean coordination number": {"bar": "missed, with an error in a change of 13% (15% among films), against a bar of 10% and 69% for predicting no change", "least_change_taken_as_resolved": "17%"}}}, "atoms_in_the_cell": {"Hf": 20, "O": 66, "Si": 4, "Y": 4, "Zr": 6}, "density_g_per_cm3": 7.167, "youngs_modulus_gpa": 118.171, "mean_coordination": 5.853, "mean_bond_length_angstrom": 2.08, "formation_energy_ev_per_atom": -3.641, "static_dielectric_constant": 15.524, "refractive_index": 1.996, "tauc_gap_ev": 5.593, "bulk_modulus_gpa": 107.063, "shear_modulus_gpa": 44.897, "electronic_dielectric_constant": 3.874, "hse06_gap_between_levels_at_gamma_ev": 5.572, "failures": [], "structure_from_the_learned_potential": {"cubic_cell_side_angstrom": 10.928, "positions_angstrom": {"Hf": [[5.278, 10.455, 9.289], [9.638, 10.801, 1.541], [4.596, 3.379, 8.148], [1.953, 9.646, 0.11], [5.309, 1.918, 4.996], [4.315, 6.988, 8.291], [10.235, 0.492, 9.443], [2.45, 1.062, 7.116], [3.923, 6.396, 0.618], [3.326, 6.018, 5.169], [3.738, 3.657, 2.423], [7.982, 3.896, 2.519], [0.7, 4.32, 1.389], [6.166, 6.598, 3.092], [1.687, 3.251, 5.004], [7.742, 2.215, 10.012], [0.623, 9.065, 7.296], [6.815, 9.851, 3.642], [7.999, 10.802, 6.911], [0.804, 6.623, 9.417]], "O": [[5.09, 10.514, 2.546], [8.218, 8.645, 8.214], [7.497, 5.741, 1.557], [2.764, 3.04, 6.823], [7.255, 5.002, 4.029], [8.826, 1.477, 6.241], [2.925, 9.611, 4.482], [3.231, 7.413, 6.575], [6.049, 1.048, 10.479], [10.128, 10.371, 7.66], [3.409, 3.595, 9.695], [8.184, 9.558, 5.279], [9.289, 9.731, 10.498], [10.057, 8.918, 2.45], [6.612, 9.246, 10.175], [1.636, 3.295, 2.905], [6.041, 10.549, 7.45], [7.115, 2.821, 1.041], [10.913, 4.87, 8.62], [5.937, 3.146, 6.38], [8.108, 0.585, 8.843], [4.038, 0.748, 5.856], [0.168, 7.141, 7.488], [5.441, 2.509, 3.074], [4.711, 5.208, 7.282], [3.651, 3.829, 4.455], [10.17, 6.474, 4.077], [3.104, 6.949, 3.499], [6.369, 3.519, 9.153], [1.508, 5.196, 5.507], [0.625, 3.218, 10.65], [0.187, 9.213, 5.248], [5.227, 6.337, 10.026], [0.221, 6.109, 0.37], [5.327, 6.02, 4.885], [7.47, 5.963, 8.035], [2.72, 7.975, 0.893], [4.986, 5.147, 1.984], [5.132, 7.675, 1.686], [8.482, 7.3, 10.484], [9.84, 2.389, 8.749], [5.986, 7.716, 7.034], [8.42, 7.023, 6.013], [8.96, 4.084, 10.309], [4.175, 8.922, 8.665], [2.316, 9.989, 7.096], [8.454, 2.601, 3.938], [3.473, 10.784, 10.554], [2.723, 6.409, 9.494], [8.494, 4.116, 6.209], [9.235, 1.369, 0.197], [2.061, 10.068, 2.159], [4.008, 1.347, 8.557], [7.644, 0.018, 2.106], [10.66, 0.633, 3.004], [9.833, 4.559, 2.168], [1.461, 1.19, 5.272], [6.561, 0.441, 4.952], [10.626, 3.319, 5.351], [1.318, 1.102, 8.86], [5.383, 8.538, 4.202], [0.96, 8.704, 9.437], [7.745, 7.967, 3.119], [0.483, 0.066, 0.218], [3.786, 2.081, 1.128], [2.611, 4.92, 1.174]], "Si": [[8.121, 8.781, 9.912], [9.08, 2.8, 5.402], [7.551, 7.436, 7.335], [10.35, 3.679, 9.548]], "Y": [[10.312, 5.506, 6.126], [7.2, 5.451, 10.206], [9.407, 6.843, 1.617], [4.387, 9.388, 6.165]], "Zr": [[2.714, 1.868, 10.245], [9.49, 8.245, 4.376], [5.774, 1.176, 1.515], [3.67, 8.824, 2.788], [6.66, 5.068, 6.104], [1.151, 10.546, 3.982]]}}, "structure_relaxed_by_dft": {"cubic_cell_side_angstrom": 10.933, "positions_angstrom": {"Hf": [[5.273, 10.469, 9.291], [9.644, 10.811, 1.536], [4.597, 3.382, 8.14], [1.956, 9.654, 0.112], [5.299, 1.932, 4.991], [4.309, 7.001, 8.301], [10.248, 0.489, 9.442], [2.449, 1.065, 7.126], [3.929, 6.392, 0.613], [3.337, 6.011, 5.209], [3.737, 3.663, 2.43], [7.983, 3.903, 2.514], [0.703, 4.337, 1.391], [6.162, 6.601, 3.098], [1.692, 3.248, 5.008], [7.748, 2.215, 10.012], [0.635, 9.063, 7.291], [6.816, 9.856, 3.643], [8.008, 10.795, 6.924], [0.796, 6.633, 9.415]], "O": [[5.092, 10.503, 2.531], [8.222, 8.652, 8.218], [7.499, 5.744, 1.568], [2.764, 3.046, 6.836], [7.25, 4.997, 4.034], [8.839, 1.463, 6.239], [2.936, 9.638, 4.479], [3.221, 7.431, 6.586], [6.056, 1.048, 10.478], [10.141, 10.367, 7.665], [3.419, 3.61, 9.696], [8.18, 9.553, 5.287], [9.284, 9.741, 10.503], [10.052, 8.925, 2.446], [6.608, 9.257, 10.179], [1.646, 3.319, 2.914], [6.046, 10.554, 7.458], [7.113, 2.822, 1.032], [10.931, 4.869, 8.629], [5.933, 3.15, 6.381], [8.12, 0.587, 8.843], [4.044, 0.758, 5.869], [0.177, 7.14, 7.483], [5.445, 2.506, 3.064], [4.683, 5.219, 7.267], [3.676, 3.793, 4.474], [10.174, 6.466, 4.094], [3.113, 6.949, 3.53], [6.372, 3.525, 9.149], [1.517, 5.188, 5.518], [0.627, 3.221, 10.667], [0.18, 9.214, 5.251], [5.233, 6.341, 10.025], [0.232, 6.124, 0.374], [5.332, 6.029, 4.891], [7.469, 5.969, 8.045], [2.751, 7.989, 0.88], [4.993, 5.148, 1.981], [5.134, 7.668, 1.689], [8.478, 7.302, 10.49], [9.856, 2.384, 8.749], [5.98, 7.728, 7.047], [8.412, 7.026, 6.013], [8.968, 4.086, 10.313], [4.17, 8.935, 8.67], [2.324, 10.0, 7.105], [8.459, 2.609, 3.936], [3.473, 10.799, 10.559], [2.717, 6.414, 9.493], [8.493, 4.11, 6.209], [9.239, 1.37, 0.19], [2.051, 10.056, 2.153], [4.017, 1.356, 8.56], [7.651, 0.021, 2.117], [10.677, 0.643, 2.996], [9.831, 4.564, 2.162], [1.47, 1.193, 5.28], [6.545, 0.437, 4.95], [10.636, 3.315, 5.359], [1.322, 1.109, 8.876], [5.39, 8.537, 4.199], [0.962, 8.706, 9.439], [7.748, 7.969, 3.123], [0.471, 0.05, 0.223], [3.787, 2.098, 1.128], [2.616, 4.926, 1.175]], "Si": [[8.119, 8.785, 9.917], [9.089, 2.792, 5.407], [7.547, 7.442, 7.339], [10.361, 3.676, 9.555]], "Y": [[10.328, 5.504, 6.136], [7.196, 5.441, 10.22], [9.408, 6.853, 1.616], [4.401, 9.407, 6.16]], "Zr": [[2.721, 1.883, 10.256], [9.486, 8.244, 4.378], [5.783, 1.173, 1.513], [3.676, 8.823, 2.787], [6.669, 5.072, 6.104], [1.152, 10.55, 3.98]]}}, "run_times": ["melt and quench on the learned potential PET-MAD-S 1.6 (with VASP's single points, to correct its pressure), 6 runs (98 to 101 atoms): 2,807 to 19,269 s each on 4 vCPUs (AMD EPYC, Intel Xeon).", "r²SCAN+rVV10 relaxation in VASP, 6 runs (98 to 101 atoms): 360 to 1,795 s each on 16 vCPUs (AMD EPYC, Intel Xeon).", "r²SCAN response to a field in VASP, 4 runs (98 to 101 atoms): 1,513 to 4,222 s each on 16 vCPUs (AMD EPYC, Intel Xeon).", "r²SCAN+rVV10 force constants in VASP, 4 runs (98 to 101 atoms): 752 to 935 s each on 16 vCPUs (AMD EPYC).", "r²SCAN+rVV10 elastic constants in VASP, 6 runs (98 to 101 atoms): 831 to 1,320 s each on 16 vCPUs (AMD EPYC, Intel Xeon).", "HSE06 levels in VASP, 4 runs (98 to 101 atoms): 311 to 332 s each on 16 vCPUs (AMD EPYC).", "r²SCAN optical spectrum in VASP, 4 runs (98 to 101 atoms): 689 to 883 s each on 16 vCPUs (AMD EPYC, Intel Xeon).", "r²SCAN response to a field in VASP (again, by damped steps, as the Born charges had missed their sum rule) (98 atoms): 3,789 s on 16 vCPUs (AMD EPYC)."]}